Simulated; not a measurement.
{"formula": "Cs3BiPa2O9", "space_group": "P-3m1", "property": "spin–orbit splittings at the band edges", "method": {"name": "r²SCAN with spin–orbit coupling", "program": "dft", "known_error": "In our tests on 11 semiconductors with no atom heavier than tellurium, r²SCAN's split-off energies were typically 5% under the measured ones (in Carrier and Wei, arXiv:cond-mat/0403409), while its gaps are usually too narrow, and its spin splittings have had only one test against measurement (Sakano et al., arXiv:1205.3005)."}, "notes": ["The bands, and so the gap, were made self-consistent with spin–orbit coupling, with no atom moved.", "The crystal has an inversion, which with time reversal keeps every level twofold, so no band's spins are split.", "The remaining notes are on the crystal's structure and ground state.", "Few compounds of Pa have been made, so a missing competing phase is likelier than usual.", "Where empty 5f levels set the gap, that in r²SCAN can be far narrower than a hybrid functional's, and we haven't tested it against measurement.", "With spin–orbit coupling a gap in r²SCAN is usually too narrow, so it needn't be nearer the real one than the gap without."], "structure": {"cell": {"a": 6.197, "c": 7.592}, "sites": [["Cs", "1a", 0, 0, 0], ["Cs", "2d", "1/3", "2/3", 0.3351], ["Bi", "1b", 0, 0, 0.5], ["Pa", "2d", "1/3", "2/3", 0.829], ["O", "3e", 0.5, 0, 0], ["O", "6i", 0.1651, 0.8349, 0.6651]], "relaxed_in": "r²SCAN", "starting_structure": "a calculated one from the Alexandria database"}, "values": {"r²SCAN_gap_without_the_coupling_eV": 1.69, "r²SCAN_gap_with_the_coupling_eV": 1.38, "valence_top_at": "A", "conduction_bottom_at": "K", "valence_spin_splitting_meV": 0, "valence_spin_splitting_coefficient_α_eV_Å": 0, "conduction_spin_splitting_meV": 0, "conduction_spin_splitting_coefficient_α_eV_Å": 0}, "ground_state": {"method": "r²SCAN", "program": "dft", "energy_above_hull_meV_per_atom": 18, "magnetic_order": "none"}, "notes_on_the_results": {"notes": ["Without the coupling, neither edge is a threefold level that lies clear of the other bands, so no split-off energy is given."]}, "run_times": {"this_property": ["r²SCAN+SOC single point with band energies (15 atoms, 36 k-points, with a search for the band edges over many further k-points): 24 s on 16 vCPUs (Intel Xeon)."]}}